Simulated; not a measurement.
{"material": "amorphous WO₃", "defect": "interstitial Cl", "method": "These results are calculated by density functional theory, in the hybrid HSE06 unless a key names another functional. The film is modelled by 6 periodic cells, with no surface, which were chosen from 7 for a low energy and a wide gap. First the learned potential PET-MAD-S 1.6 quenched them from the melt at about 70 K/ps, with springs to keep hot anions from pairing. r²SCAN then aged each by keeping whichever of over 100 local disturbances lowered it, and r²SCAN+rVV10 relaxed it to zero stress. Plain r²SCAN then relaxed its atoms once more. Each site is a random hollow of a cell. The film only relaxes about the defect, and isn't melted or annealed with it, so an impurity that was there during growth may be bonded otherwise. The search can move the defect by a bond or more, and to another place at each charge. Our plane-wave PAW DFT code relaxed each charge at fixed volume and spin, first in r²SCAN (500 eV) from distorted starts and from the neighbouring charges' structures, and then in HSE06 (450 eV) from the best of those, at Γ. Spin–orbit coupling and zero-point motion are left out. Charged cells have Kumagai and Oba's correction, and vertical levels that of Gake et al., both in our own code, with the film's dielectric constants from perturbation theory in r²SCAN, at Γ in one to three of its cells.", "known_error": "In our tests, mostly on vacancies, H and main-group guests in oxides and nitrides, a site's thermodynamic level in HSE06 moved by 0.05 eV in VASP at the same structures (root mean square), by 0.2 in a cell four times as large, and by 0.2 with 60% more starts, which moved a mean of six sites by 0.1. Most hardly moved, and a few by 1 eV or more. Those starts moved HSE06's vertical levels by 0.4 eV, and formation energies in both HSE06 and r²SCAN by 0.2, apart from two sites in Si₃N₄. Where we compared them, HSE06's gaps of such cells lay from about 1.5 eV under measured ones (SiO₂ and AlN) to about 1 over (Nb₂O₅), so whether a level near an edge is in a real film's gap isn't settled.", "check_against_measurements": "In HSE06, eleven vertical levels in amorphous oxides were 0.9 eV from measured absorption, photoemission and detrapping energies (root mean square), which misses our bar of 0.6, though an absorption also has the attraction that these leave out. The error in a change was 1.2 eV, against 2.1 for predicting none. HSE06's thermodynamic levels in two silicate glasses failed against redox potentials in melts: under 80% of pairs were in order, and changes were worse than predicting none. A melt compensates each charge and these cells don't, and the errors follow the defect's charge, by about 1 eV for each unit.", "definitions": "A level is the Fermi level at which two relaxed charges are equal in energy, whatever barrier lies between them. A vertical level keeps the atoms of its first charge, and has no attraction between electron and hole. Each method's edges are its own highest filled and lowest empty levels of the same cell with nothing added. They can be tail states, and they and the film's own traps can lie on the miscoordinated atoms that a fast quench leaves. U is the level at which a charge gains an electron less that at which it loses one. It is given only at sites where every carrier is on or beside the defect, so its mean needn't be the difference of the mean levels. A carrier counts as spread if under about half of it lies in a sphere of 15 atoms' volume. So small a cell can't hold a shallow, hydrogen-like state. A state with no unpaired electron is spin-restricted. Each method has its own state of each charge, which is the lowest that it found, except that one with a spread carrier has to be 0.7 eV lower to count, and one with a carrier trapped elsewhere 0.5 eV. Charges that weren't tried can be lower, as the film itself can trap further carriers. A bond is any contact within 0.45 Å of the covalent radii's sum that no third atom bridges at over 80°. Formation energies have the Fermi level at the method's own valence edge, and exchange atoms with Cl₂ molecules. They leave out what the glass itself gained, where undoing the defect shows a gain. An atom's spin or share is that in its Voronoi cell.", "charges_tried": ["+1", "0", "−1"], "site": "5 of 6", "place_angstrom": [10.29, 0.97, 4.71], "the_host_cells_atoms_by_number_of_bonds_in_r2scan": {"O": {"1": 19, "2": 59, "3": 2, "4": 1}, "W": {"4": 2, "5": 11, "6": 14}}, "structure_before_relaxing_made_from_the_r2scan_host": {"lattice_angstrom": [[13.374, -1.443, -0.63], [-1.447, 11.248, -0.849], [-0.595, -0.816, 14.211]], "positions_angstrom": {"O1": [7.93, -0.95, 10.58], "O2": [1.66, 8.28, 4.82], "O3": [2.89, 4.2, 7.18], "O4": [11.06, 7.32, 10.98], "O5": [3.67, 4.47, -1.03], "O6": [5.8, 1.0, 13.65], "O7": [8.21, 0.71, 8.37], "O8": [-0.3, 8.32, -0.33], "O9": [2.09, 5.77, 5.51], "O10": [-0.54, 13.14, 4.36], "O11": [12.19, 4.43, -0.32], "O12": [3.42, 1.21, 6.12], "O13": [3.46, 5.69, 9.43], "O14": [5.84, 3.75, 13.63], "O15": [7.84, 7.04, 8.69], "O16": [6.9, 5.35, 4.56], "O17": [5.08, 8.54, 5.08], "O18": [1.64, 6.69, -0.65], "O19": [-0.4, 6.8, 5.9], "O20": [3.27, 6.13, 12.15], "O21": [5.88, 5.68, 10.24], "O22": [7.92, 1.1, 1.67], "O23": [0.51, 3.39, 12.7], "O24": [0.62, 9.84, 10.34], "O25": [-3.66, 6.85, 10.05], "O26": [6.2, 7.37, 2.68], "O27": [7.21, 4.53, 8.21], "O28": [2.78, 0.08, 9.19], "O29": [3.03, 1.44, 2.77], "O30": [1.18, 8.39, 12.4], "O31": [1.45, 4.8, 10.67], "O32": [3.33, 8.43, 0.15], "O33": [3.04, 2.9, 9.39], "O34": [4.44, 5.93, 4.45], "O35": [-1.07, 6.34, 11.54], "O36": [5.82, 9.74, 0.2], "O37": [1.35, 10.52, 0.43], "O38": [5.23, 7.59, 11.85], "O39": [3.17, 3.33, 4.43], "O40": [10.3, -0.29, 13.79], "O41": [6.89, 9.04, 7.17], "O42": [3.28, 7.71, 6.97], "O43": [6.28, 10.46, 12.46], "O44": [9.88, 5.69, 12.91], "O45": [1.31, 8.28, 1.88], "O46": [0.8, 8.83, 7.28], "O47": [7.24, 1.49, 10.84], "O48": [0.71, 10.76, 3.5], "O49": [3.08, -0.27, 13.44], "O50": [-1.12, 8.32, 9.1], "O51": [8.71, 9.03, 11.07], "O52": [9.65, 8.48, 6.99], "O53": [9.69, 0.83, 11.44], "O54": [10.35, 3.34, 11.51], "O55": [5.14, 7.86, 8.94], "O56": [5.92, 6.74, 6.68], "O57": [3.69, 9.47, 12.51], "O58": [5.3, 1.23, 9.15], "O59": [9.88, 8.29, 13.41], "O60": [4.44, -0.23, 11.14], "O61": [8.25, 2.56, 13.21], "O62": [5.25, 0.45, 1.33], "O63": [0.55, 3.44, 8.47], "O64": [4.39, 2.77, 0.71], "O65": [1.24, 6.07, 7.99], "O66": [1.91, 1.93, 0.27], "O67": [0.2, -0.36, 9.06], "O68": [4.63, 2.32, 11.52], "O69": [2.16, 1.4, 11.48], "O70": [-0.5, 0.79, 12.27], "O71": [8.54, 5.88, 6.47], "O72": [5.73, 7.0, 0.08], "O73": [8.07, 6.54, 11.33], "O74": [2.95, 8.22, 10.38], "O75": [3.34, 9.81, 3.1], "O76": [7.71, 7.84, 4.97], "O77": [8.01, 3.16, 5.9], "O78": [7.95, 3.98, 10.74], "O79": [5.28, 4.11, 6.17], "O80": [11.86, 4.17, 8.28], "O81": [4.6, 10.06, 7.61], "W82": [3.67, 4.66, 5.5], "W83": [8.65, 2.47, 11.57], "W84": [4.74, 2.51, 13.33], "W85": [8.14, 7.74, 6.88], "W86": [-2.12, 6.05, 13.2], "W87": [4.94, 8.34, 6.91], "W88": [11.49, 5.44, 9.33], "W89": [2.47, 1.43, 4.72], "W90": [1.18, 7.13, 6.41], "W91": [7.0, 0.33, 0.49], "W92": [0.9, 1.63, 12.73], "W93": [4.37, 6.98, 10.23], "W94": [9.6, 7.51, 11.92], "W95": [9.35, -0.67, 12.45], "W96": [2.31, 9.73, 11.35], "W97": [3.53, 1.15, 1.07], "W98": [1.75, 9.27, 3.33], "W99": [6.15, 7.06, 4.34], "W100": [7.21, 4.58, 6.31], "W101": [3.75, 1.37, 10.01], "W102": [1.88, 4.44, 8.73], "W103": [7.6, 5.56, 9.77], "W104": [1.95, 4.88, 12.42], "W105": [5.0, 8.32, -0.67], "W106": [-0.01, 9.82, 8.62], "W107": [1.42, 8.78, -0.11], "W108": [7.07, 0.12, 9.47], "Cl109": [10.29, 0.97, 4.71]}}, "gap_in_hse06_ev": 3.59, "gap_in_r2scan_ev": 2.62, "levels": [{"charges": "+1/0", "above_valence_edge_in_hse06_ev": 2.84, "below_conduction_edge_in_hse06_ev": 0.75, "above_valence_edge_in_r2scan_ev": 1.87}, {"charges": "0/−1", "above_valence_edge_in_hse06_ev": 1.59, "below_conduction_edge_in_hse06_ev": 2.0, "above_valence_edge_in_r2scan_ev": 0.88}, {"charges": "+1/−1", "above_valence_edge_in_hse06_ev": 2.21, "below_conduction_edge_in_hse06_ev": 1.37, "above_valence_edge_in_r2scan_ev": 1.37}], "vertical_levels": [{"from_charge": "0", "to_charge": "−1", "above_valence_edge_in_hse06_ev": 3.8, "below_conduction_edge_in_hse06_ev": -0.21, "notes_on_hse06": ["Here it lies within the conduction band."]}, {"from_charge": "−1", "to_charge": "0", "above_valence_edge_in_hse06_ev": 0.07, "below_conduction_edge_in_hse06_ev": 3.52}], "u_by_charge_in_hse06_ev": {"0": -1.25}, "states_in_hse06": [{"charge": "+1", "unpaired_electrons": 0, "carriers": "on or beside the defect", "lowest_of_the_charges_tried_at_fermi_levels": "below 2.21 eV", "formation_energy_in_hse06_ev": -1.87, "formation_energy_in_r2scan_ev": -1.24, "correction_included_in_hse06_ev": 0.17, "bonds_of_the_added_Cl": "O at 1.64 Å", "new_bonds_between_anions": ["O7–Cl109 at 1.64 Å"], "unpaired_electrons_tried_in_either_method": [0, 2], "starts": {"HSE06": 1, "r²SCAN": 26}, "largest_force_ev_per_angstrom": 0.03, "relaxed_positions_of_atoms_that_moved_over_0.15_angstrom": {"O1": [7.5, -0.56, 10.34], "O4": [10.91, 7.57, 11.08], "O5": [4.01, 4.67, -1.02], "O7": [8.01, 0.46, 7.36], "O11": [12.02, 4.48, -0.34], "O14": [6.14, 3.69, 13.66], "O17": [5.14, 8.42, 5.01], "O23": [0.97, 3.15, 12.84], "O26": [6.36, 7.17, 2.67], "O29": [3.18, 1.43, 2.85], "O33": [3.19, 2.95, 9.37], "O35": [-1.15, 6.5, 11.49], "O38": [5.16, 7.73, 11.81], "O40": [10.42, 0.3, 13.78], "O43": [6.38, 10.55, 12.58], "O47": [8.14, 1.79, 9.52], "O49": [2.82, -0.1, 13.34], "O51": [8.62, 9.34, 11.36], "O53": [9.96, 0.74, 11.08], "O57": [3.57, 9.6, 12.52], "O58": [5.46, 1.24, 9.18], "O59": [9.81, 8.26, 13.59], "O61": [8.19, 1.72, 12.49], "O66": [1.86, 1.89, 0.52], "O67": [0.32, -0.3, 8.86], "O68": [4.89, 2.36, 11.52], "O69": [2.43, 1.48, 11.4], "O70": [-0.12, 0.64, 12.33], "O77": [8.02, 3.13, 6.08], "O81": [4.6, 10.09, 7.27], "W83": [8.87, 2.43, 11.06], "W84": [4.93, 2.59, 13.31], "W92": [1.28, 1.36, 12.89], "W94": [9.47, 7.72, 12.02], "W95": [9.43, -0.22, 12.55], "W99": [6.24, 6.93, 4.32], "W108": [7.01, 0.25, 8.93], "Cl109": [9.64, 0.55, 7.13]}}, {"charge": "0", "unpaired_electrons": 1, "carriers": "on or beside the defect", "formation_energy_in_hse06_ev": 0.97, "formation_energy_in_r2scan_ev": 0.63, "bonds_of_the_added_Cl": "W at 2.64 Å", "atoms_with_most_spin": [{"atom": "Cl109", "spin": 0.59}, {"atom": "O12", "spin": 0.43, "from_the_added_atom_angstrom": 2.4, "bonds": "W at 1.76 Å"}], "unpaired_electrons_tried_in_either_method": [1], "starts": {"HSE06": 1, "r²SCAN": 30}, "largest_force_ev_per_angstrom": 0.012, "relaxed_positions_of_atoms_that_moved_over_0.15_angstrom": {"O4": [11.06, 7.46, 11.09], "O10": [-0.72, 13.07, 3.68], "O12": [2.6, 1.35, 6.4], "O52": [9.64, 8.52, 6.83], "O75": [3.36, 9.57, 3.05], "Cl109": [4.78, 0.91, 5.58]}}, {"charge": "−1", "unpaired_electrons": 0, "lowest_of_the_charges_tried_at_fermi_levels": "above 2.21 eV", "formation_energy_in_hse06_ev": 2.56, "formation_energy_in_r2scan_ev": 1.51, "correction_included_in_hse06_ev": -0.06, "bonds_of_the_added_Cl": "W at 2.29 Å", "other_minima": [{"uncorrected_energy_over_this_in_hse06_ev": 0.19, "unpaired_electrons": 0}], "unpaired_electrons_tried_in_either_method": [0, 2], "starts": {"HSE06": 2, "r²SCAN": 17}, "largest_force_ev_per_angstrom": 0.021, "relaxed_positions_of_atoms_that_moved_over_0.15_angstrom": {"O1": [7.86, -0.69, 10.38], "O4": [10.92, 7.54, 11.06], "O5": [4.1, 4.68, -1.07], "O7": [8.21, 0.35, 7.78], "O10": [-0.69, 13.13, 3.97], "O11": [12.03, 4.71, -0.06], "O12": [3.07, 1.23, 6.16], "O14": [6.22, 3.65, 13.62], "O23": [1.03, 3.19, 12.91], "O25": [-3.67, 7.05, 10.06], "O26": [6.2, 7.19, 2.67], "O29": [3.32, 1.42, 2.85], "O35": [-1.22, 6.56, 11.65], "O40": [10.53, 0.16, 13.53], "O43": [6.46, 10.48, 12.45], "O44": [9.83, 5.9, 12.99], "O47": [7.6, 1.85, 9.85], "O49": [2.9, -0.12, 13.38], "O50": [-1.27, 8.78, 9.25], "O51": [8.63, 9.28, 11.07], "O53": [10.16, 0.72, 10.88], "O54": [10.34, 3.44, 11.75], "O59": [9.63, 8.45, 13.47], "O61": [8.45, 1.54, 12.29], "O64": [4.49, 2.78, 0.57], "O66": [1.98, 1.91, 0.56], "O67": [0.34, -0.23, 8.7], "O68": [4.97, 2.38, 11.44], "O69": [2.53, 1.51, 11.5], "O70": [-0.01, 0.63, 12.35], "O73": [8.02, 6.68, 11.34], "O75": [3.3, 9.81, 3.27], "O77": [7.89, 3.1, 6.04], "O78": [8.11, 4.07, 10.73], "O80": [12.03, 4.71, 8.33], "O81": [4.55, 10.0, 7.42], "W83": [9.07, 2.4, 10.81], "W84": [5.0, 2.57, 13.24], "W86": [-2.2, 6.25, 13.38], "W88": [11.46, 5.81, 9.47], "W91": [7.2, 0.31, 0.35], "W92": [1.38, 1.38, 12.93], "W94": [9.42, 7.78, 11.92], "W95": [9.48, -0.23, 12.28], "W97": [3.73, 1.19, 1.12], "W104": [2.09, 4.82, 12.47], "W106": [0.01, 9.97, 8.54], "W108": [7.12, 0.17, 9.05], "Cl109": [10.22, 2.52, 8.83]}}]}